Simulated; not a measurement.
{"formula": "Zn3BeS4", "space_group": "R3m", "property": "quasiparticle band gap", "method": {"name": "G₀W₀ from r²SCAN, without phonons or spin–orbit coupling, but for the values that name the coupling", "program": "dft", "known_error": "In our tests on 44 semiconductors without heavy atoms, none an oxide, G₀W₀ from r²SCAN missed the measured band gap by 0.15 eV on average, and was more often too wide."}, "notes": ["For the gap with spin–orbit coupling, each band edge is moved as the coupling moves it in r²SCAN.", "Excitons absorb light below this gap: by some tens of meV in a covalent semiconductor, by up to several tenths of an eV in an oxide, and by 1 to 4 eV where molecular ions or separate groups, such as NO₂⁻ or VO₄³⁻, hold them.", "The DFT code gives the quasiparticle levels, and our own scripts extrapolate them in plane waves and k-points and interpolate them onto a denser mesh of k-points."], "structure": {"cell": {"a": 3.722, "c": 36.596}, "sites": [["Zn", "3a", 0, 0, 0], ["Zn", "3a", 0, 0, 0.247], ["Zn", "3a", 0, 0, 0.494], ["Be", "3a", 0, 0, 0.7466], ["S", "3a", 0, 0, 0.1837], ["S", "3a", 0, 0, 0.4303], ["S", "3a", 0, 0, 0.6895], ["S", "3a", 0, 0, 0.9367]], "relaxed_in": "r²SCAN", "starting_structure": "a calculated one from the Materials Project"}, "values": {"band_gap_eV": 4.18, "gap_type": "direct", "valence_top_at": "Γ", "conduction_bottom_at": "Γ", "least_direct_gap_eV": 4.18, "numerical_error_eV": 0.06, "quasiparticle_weight_at_valence_top": 0.79, "quasiparticle_weight_at_conduction_bottom": 0.82, "gap_between_the_same_states_in_r²SCAN_eV": 3.17, "gap_between_the_same_states_with_bare_exchange_eV": 10.7, "band_gap_with_spin_orbit_eV": 4.16, "least_direct_gap_with_spin_orbit_eV": 4.16}, "ground_state": {"method": "r²SCAN", "program": "dft", "energy_above_hull_meV_per_atom": 37, "band_gap_eV": 3.17, "magnetic_order": "none"}, "notes_on_the_results": {"notes": ["On 50 k-points, with the screening and the empty bands cut off at 100 eV, G₀W₀'s gap is an unconverged 4.14 eV. Extrapolating the mesh, from 16 and 50 points, changes that by +0.02 eV. Extrapolating the basis, by runs with harder PAW files and cutoffs of up to 260 eV on a coarser mesh, and by a remainder that is fitted to higher cutoffs in small cells, changes it by +0.02 eV. The numerical error is about ±0.06 eV, mostly from the basis.", "Spin–orbit coupling changes r²SCAN's gap by under 0.02 eV."]}, "run_times": {"this_property": ["G₀W₀@r²SCAN quasiparticle energies with their ground state, 4 runs (8 atoms): from 9 s (16 k-points, 363 bands, 100 eV screening cutoff) to 46 s (16 k-points, 748 bands, 165 eV screening cutoff) on 4 vCPUs (AMD EPYC), summing to 1.7 min.", "G₀W₀@r²SCAN quasiparticle energies with their ground state (8 atoms, 16 k-points, 1,437 bands, 260 eV screening cutoff): 38 s on 16 vCPUs (AMD EPYC).", "r²SCAN single point with band energies (8 atoms, 100 k-points, bands at 8 k-points): 5 s on 4 vCPUs (AMD EPYC).", "r²SCAN+SOC single point with band energies (8 atoms, 100 k-points, with a search for the band edges over many further k-points): 12 s on 16 vCPUs (AMD EPYC).", "Together these used 21 vCPU-minutes."]}}